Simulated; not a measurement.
{"step": "Ni(CH3N(CH3)CH2C(CH3)O)(dmap)* → Ni(dmap)* + CH3N(CH3)CH2C(CH3)O*", "abbreviations": {"dmap": "1-dimethylamino-2-propoxide, C5H12NO"}, "face": "NiSi₂(111)", "about": "Part of a network of reactions for the thermal atomic layer deposition of NiSi2 on itself. The slab was cut from the crystal at rev-vdW-DF2's lattice (a = 5.437 Å), and is 10.9 Å thick, with its lowest 50% of atoms held and Si outermost. In rev-vdW-DF2 it had the lowest surface energy of 18 endings of 9 low-index faces that aren't polar, each in its smallest cell, at chemical potentials midway between those of the film's equilibria with its two neighbouring solids. In rev-vdW-DF2's tests of this slab with Cl, CO and an adatom, a finer k-mesh than the energies' moved an energy of adsorption by up to 0.02 eV (2.5%), a wider cell (where the site was the same) by 0.009 eV (1.1%), and more held layers by 0.01 eV (1.2%), where the percentages are of those energies' mean size.", "method": "Plane-wave PAW DFT in our DFT code. rev-vdW-DF2 made the structures and vibrations, from starts that learned potentials proposed, and r²SCAN+rVV10, optB88-vdW and RPBE are single points on those structures. optB88-vdW is close kin to rev-vdW-DF2, so their agreement shows little, and RPBE has no dispersion, so it binds large fragments too weakly. A star marks what is adsorbed. Each fragment is alone in its cell on a clean face, where a film that grows is crowded and rough. Energies are electronic, with no zero-point energy unless they say so. The slab is Ni48Si96, with its lowest 72 atoms held, in a cell of 1.54 nm² by 30 Å, with a dipole correction. Its k-mesh is 2×2 shifted for structures and 2×2 shifted for energies, which are extrapolated from a Gaussian smearing of 0.2 eV. Each energy had a search for lower electronic states. rev-vdW-DF2's also tested for a magnet, and the other methods have spin only where it found one. Wavenumbers are with the slab held still, so by the reduced mass the stretch of a bond to one of its atoms is too low, by up to about half where that atom is much the lighter. Reactants and products are each at their lowest found, and apart, from runs that aren't among those timed here. Atoms count as bonded within 1.22 times the sum of their covalent radii plus 0.1 Å, and hollows of different stacking aren't told apart.", "search": "The learned potential PET-MAD began 32 scans, and refined the lowest, which it also tried at 24 other places. Another learned potential climbed from 32 copies of the lowest tops. DFT tried 3 of the lowest paths, and a lower one may exist. Moves between sites and conformers are taken to be faster than the step. One calculator jumped between all these structures, which is the likely cause of any warning on its trajectory's energy.", "known_errors": ["Against 15 barriers of small molecules on Ru, Rh, Ir and NiAl, derived from measurements (three are those of functionals that match molecular beams, one of them RPBE), the mean absolute error was 0.41 eV (46% of the mean size) in rev-vdW-DF2, 0.50 (55%) in r²SCAN+rVV10, 0.35 (39%) in optB88-vdW and 0.16 (18%) in RPBE. On average rev-vdW-DF2 put the 7 from the gas 0.56 eV (77%) too low, the 5 splittings on the surface 0.29 eV (31%) too low and the 3 recombinations 0.28 eV (22%) too high. In rev-vdW-DF2, 29 differences between them of over 0.2 eV (0.87 on average) were 58% off, and 86% had the right sign. So rev-vdW-DF2 missed our pass mark (0.2 eV and 25%, with differences under 50% off and 85% right in sign). RPBE met it. Trends between faces are barely tested. No measured case had a halogen, a precursor or a large ligand, or was on Mo or a silicide.", "In all 26 whole reactions that were checked against tabulated enthalpies (of metal halides, carbonyls and RuO₄), all four methods put the way from the gaseous precursor to the film too far uphill, by a mean 1.6 to 1.9 eV a molecule (47% to 57% of the mean size). Their spread doesn't show this error, and how it's shared among the steps is unknown.", "A random 162 steps were searched again on PET-MAD alone, about three times as hard and from another seed. In rev-vdW-DF2 its top was over 0.1 eV lower (about 14% of a typical barrier) in 24, and that much higher in 11. Only 10 of the lower ones were converged saddles that lead to the products, and those were at most 0.5 eV lower.", "As a test of the program alone, VASP made r²SCAN+rVV10 single points on the same structures for 1099 steps of smaller fragments without spin. Its barriers differed from our DFT code's by a mean 0.004 eV (0.6% of their mean size), and by at most 0.03."], "outcome": "The top is a saddle that was converged on DFT's forces, with a negative curvature along its mode. DFT relaxations from its two sides gave the structures before and after it. Those could stop at 0.05 eV/Å, so either may be a shelf and no true minimum.", "top_above_the_reactants_eV": {"r²SCAN+rVV10": 0.45, "optB88-vdW": 0.39, "RPBE": 0.4}, "reaction_energy_eV": {"rev-vdW-DF2": -1.32, "r²SCAN+rVV10": -1.32, "optB88-vdW": -1.23, "RPBE": -1.33, "range": "0.10 eV, 8% of their mean size (0.09 eV without RPBE)", "signs": "agree"}, "rates": {"about": "By transition-state theory, at kT/h over the highest in free energy of the top and the two sides, with no tunnelling, diffusion or count of equivalent paths. Where two fragments meet, a constant is per site, and is to be multiplied by both coverages. The adsorbate's atoms vibrate harmonically on a rigid slab, with imaginary modes and those under 50 cm⁻¹ raised to that, which understates the entropy of what is loosely bound.", "°C": [200, 300, 400], "forward": {"rev-vdW-DF2_zero_point_change_to_the_top_eV": -0.03, "rev-vdW-DF2_prefactor_over_the_top_at_300_°C_per_s": "5.7e+12", "log10_rate_constant_per_s": {"rev-vdW-DF2": [9.0, 9.7, 10.2], "r²SCAN+rVV10": [8.2, 9.0, 9.6], "optB88-vdW": [8.9, 9.6, 10.1], "RPBE": [8.7, 9.5, 10.0], "range": [0.8, 0.7, 0.6], "range_without_RPBE": [0.8, 0.7, 0.6]}}, "backward": {"rev-vdW-DF2_zero_point_change_to_the_top_eV": -0.04, "rev-vdW-DF2_prefactor_over_the_top_at_300_°C_per_s": "1.4e+13", "log10_rate_constant_per_s": {"rev-vdW-DF2": [-4.4, -1.3, 0.9], "r²SCAN+rVV10": [-5.4, -2.1, 0.2], "optB88-vdW": [-3.6, -0.7, 1.4], "RPBE": [-4.9, -1.7, 0.6], "range": [1.8, 1.4, 1.2], "range_without_RPBE": [1.8, 1.4, 1.2]}}}, "in_rev-vdW-DF2": {"apart": {"Ni(CH3N(CH3)CH2C(CH3)O)(dmap)*": "Ni to 1 Ni and 2 Si; O to 1 Si; C to 1 Si; N to 1 Si", "Ni(dmap)*": "Ni to 3 Ni and 4 Si; O to 1 Si", "CH3N(CH3)CH2C(CH3)O*": "C to 1 Si; O to 1 Si; N to 1 Si"}, "along_the_path": {"before": {"eV_against_the_top_on_the_structures_mesh": -0.33, "parting_Ni1–O26_Å": 1.89, "bonded": "Ni to 1 Ni and 2 Si; O to 1 Si; C to 1 Si; N to 1 Si"}, "top": {"eV_against_the_top_on_the_structures_mesh": 0.0, "parting_Ni1–O26_Å": 2.02, "bonded": "Ni to 1 Ni and 2 Si; O to 1 Si (×2); C to 1 Si; N to 1 Si"}, "after": {"eV_against_the_top_on_the_structures_mesh": -0.47, "parting_Ni1–O26_Å": 3.26, "bonded": "Ni to 1 Ni and 2 Si; O to 1 Si (×2); C to 1 Si; N to 1 Si"}}, "at_the_top": {"bonds_to_the_slab_Å": {"Ni1–Si(s)": [2.22, 2.35], "Ni1–Ni(s)": [2.52], "O8–Si(s)": [1.68], "C25–Si(s)": [2.02], "O26–Si(s)": [2.23], "N30–Si(s)": [2.06]}, "own_bonds_Å": {"C2–C6": 1.53, "C6–O8": 1.43, "C6–C9": 1.54, "Ni1–N12": 2.07, "C9–N12": 1.49, "N12–C13": 1.48, "N12–C17": 1.48, "C21–C25": 1.53, "Ni1–O26": 2.02, "C25–O26": 1.41, "C25–C27": 1.55, "C27–N30": 1.51, "N30–C31": 1.49, "N30–C35": 1.49}, "bader_charge_e": -1.71, "bader_charges_e": {"Ni1": 0.2, "C2": 0.03, "C6": 0.51, "O8": -1.34, "C9": 0.29, "N12": -0.93, "C13": 0.29, "C17": 0.3, "C21": 0.0, "C25": 0.04, "O26": -1.11, "C27": 0.25, "N30": -1.1, "C31": 0.27, "C35": 0.27}, "work_function_eV": {"clean": 4.74, "with_it": 3.35}, "d_band_centre_of_the_bonded_atoms_when_clean_eV": -2.66, "largest_move_of_a_slab_atom_Å": 0.32, "wavenumbers_cm-1": "76i 44 61 75 91 101 111 125 151 156 174 181 189 195 200 213 224 229 240 251 270 278 294 297 311 325 331 345 362 384 399 416 453 454 467 521 566 583 643 781 793 811 854 882 898 919 946 949 981 984 1004 1016 1043 1060 1074 1079 1086 1109 1126 1134 1159 1163 1168 1200 1223 1275 1298 1331 1333 1336 1349 1352 1367 1382 1386 1396 1409 1409 1419 1420 1422 1426 1429 1432 1436 1439 1442 1446 1447 1456 1465 2847 2857 2862 2877 2886 2892 2925 2937 2941 2941 2948 2965 2999 3002 3002 3006 3011 3024 3033 3040 3048 3074 3074", "structure_Å": "Ni1 0.00 0.00 1.48; C2 -2.04 3.55 3.81; H3 -1.52 4.14 4.59; H4 -2.47 2.65 4.27; H5 -2.87 4.16 3.42; C6 -1.09 3.22 2.67; H7 -0.79 4.19 2.20; O8 -1.80 2.45 1.70; C9 0.25 2.57 3.05; H10 0.59 3.04 4.00; H11 1.00 2.83 2.28; N12 0.33 1.09 3.21; C13 -0.69 0.57 4.14; H14 -1.69 0.71 3.70; H15 -0.52 -0.51 4.28; H16 -0.64 1.09 5.12; C17 1.68 0.80 3.76; H18 2.44 1.16 3.05; H19 1.79 -0.28 3.90; H20 1.81 1.31 4.73; C21 1.82 -2.69 2.83; H22 1.48 -2.54 3.87; H23 2.36 -1.80 2.48; H24 2.52 -3.54 2.81; C25 0.61 -2.96 1.91; O26 -0.34 -1.92 1.99; C27 0.03 -4.31 2.40; H28 0.71 -5.12 2.10; H29 0.02 -4.28 3.51; N30 -1.36 -4.78 2.03; C31 -2.42 -3.89 2.59; H32 -2.23 -3.74 3.67; H33 -3.40 -4.38 2.44; H34 -2.41 -2.92 2.09; C35 -1.55 -6.12 2.65; H36 -0.77 -6.81 2.29; H37 -1.50 -6.03 3.74; H38 -2.53 -6.52 2.35; Ni(s) -0.62 0.72 -0.85; Si(s) -1.49 -1.28 0.19; Si(s) 1.54 0.69 0.04; Si(s) -1.72 2.60 0.03; Si(s) 1.41 -3.12 0.06; Si(s) -1.67 -4.99 0.00"}}, "notes": ["Whatever has over nine atoms other than H is in a wider cell than the rest. Each energy is taken against its own cell's clean slab."], "run_times": ["a search for a fragment's poses with the learned potential PET-MAD (182 atoms): 2,733 s on 16 vCPUs (Intel Xeon).", "a search for a step's saddles with the learned potential PET-MAD (182 atoms): 2,538 s on 16 vCPUs (AMD EPYC).", "rev-vdW-DF2 search for a saddle and its ends in our DFT code, with the learned potential PET-MAD choosing the steps (182 atoms): 2,101 s on 16 vCPUs (AMD EPYC).", "rev-vdW-DF2 relaxation of a slab in our DFT code (144 atoms): 56 s on 16 vCPUs (AMD EPYC).", "rev-vdW-DF2 single point on a slab in our DFT code, with a search for lower electronic states, 3 runs (144 to 182 atoms): 43 to 1,374 s each on 16 vCPUs (AMD EPYC, Intel Xeon).", "r²SCAN+rVV10 single point on a slab in our DFT code, with a search for lower electronic states, 2 runs (144 to 182 atoms): 229 to 322 s each on 16 vCPUs (AMD EPYC).", "optB88-vdW single point on a slab in our DFT code, with a search for lower electronic states, 2 runs (144 to 182 atoms): 49 to 64 s each on 16 vCPUs (AMD EPYC).", "RPBE single point on a slab in our DFT code, with a search for lower electronic states, 2 runs (144 to 182 atoms): 35 to 65 s each on 16 vCPUs (AMD EPYC, Intel Xeon).", "searches for saddles and their ends with a learned potential, and not DFT (182 atoms): 36 s on one shared H100.", "rev-vdW-DF2 force constants of an adsorbate by finite differences in our DFT code, 7 runs (182 atoms): 1,038 to 2,593 s each on 16 vCPUs (AMD EPYC, Intel Xeon)."]}